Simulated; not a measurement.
{"material": "amorphous Al₈₃Hf₁₇ oxynitride with 43% N", "nominal_atomic_percent": {"Al": 36.02, "Hf": 7.38, "N": 24.34, "O": 32.27}, "how_its_cells_were_made": "The learned potential PET-MAD-S 1.6 cooled 6 melts of about 100 atoms (starting temperature 3500 to 4100 K) at 76 to 90 K/ps, with its pressure corrected to DFT's, to 45% of their starting temperature, and then to 300 K in a few ps. VASP, in r²SCAN+rVV10 without spin, then relaxed each glass's atoms and volume at 0 K. Springs kept the hot anions from pairing. So fast a quench leaves more disorder than a real glass has, and the composition may really crystallise or unmix.", "cell": "Number 5 of 6. One cell's values scatter about the glass's.", "atoms_in_the_cell": {"Al": 36, "Hf": 7, "N": 24, "O": 32}, "structure": {"method": "A learned potential's quench, last relaxed in r²SCAN+rVV10 by our DFT code.", "cubic_cell_side_angstrom": 10.473, "positions_angstrom": {"Al": [[3.56, 8.14, 0.98], [3.62, 4.35, 5.52], [6.34, 2.74, 2.32], [10.26, 9.84, 4.98], [0.79, 7.74, 10.25], [4.06, 2.07, 7.41], [3.18, 10.05, 5.61], [1.69, 5.82, 7.52], [5.28, 0.88, 10.22], [3.54, 7.46, 8.46], [9.11, 5.5, 6.85], [5.83, 4.99, 3.7], [9.68, 6.81, 3.92], [6.04, 0.34, 6.82], [0.7, 4.54, 4.8], [8.93, 6.52, 1.09], [10.22, 4.87, 9.74], [9.09, 9.47, 0.81], [7.58, 8.7, 3.27], [1.14, 8.72, 7.36], [8.02, 2.05, 0.29], [6.45, 8.31, 0.49], [1.46, 6.08, 2.1], [6.62, 3.37, 6.18], [5.39, 10.15, 2.52], [4.72, 5.18, 7.94], [1.95, 7.87, 4.7], [8.48, 8.57, 6.25], [8.79, 0.92, 2.96], [8.58, 7.39, 9.08], [4.94, 2.04, 4.48], [6.52, 7.84, 7.69], [0.89, 3.26, 7.15], [9.14, 1.91, 6.06], [3.15, 10.32, 8.99], [7.45, 4.48, 9.02]], "Hf": [[1.68, 10.04, 2.4], [4.41, 5.23, 0.44], [9.98, 3.86, 1.92], [2.93, 3.13, 2.43], [1.89, 2.19, 9.95], [5.39, 7.49, 5.14], [9.93, 0.21, 8.72]], "N": [[0.3, 6.14, 0.63], [10.02, 9.55, 6.85], [5.0, 6.96, 7.28], [4.87, 3.7, 6.81], [3.18, 5.67, 8.76], [2.38, 2.47, 8.03], [9.74, 8.6, 9.79], [8.47, 5.73, 9.93], [6.36, 3.28, 4.35], [1.58, 9.82, 4.54], [8.01, 8.11, 1.52], [1.26, 0.21, 9.36], [0.17, 3.28, 0.14], [1.97, 4.61, 6.1], [8.29, 7.09, 7.31], [0.95, 7.13, 3.45], [8.99, 8.46, 4.46], [5.24, 4.29, 2.08], [4.49, 0.87, 5.79], [6.69, 9.13, 6.4], [5.05, 0.75, 8.38], [1.26, 4.29, 2.98], [0.08, 4.92, 7.94], [8.38, 2.51, 2.11]], "O": [[3.53, 0.97, 10.42], [3.67, 9.47, 2.25], [8.12, 2.98, 9.37], [5.03, 1.41, 2.83], [5.82, 8.72, 3.53], [1.48, 7.32, 6.31], [10.3, 3.15, 5.52], [6.8, 6.39, 4.2], [7.35, 1.7, 6.48], [3.49, 3.04, 4.35], [10.07, 1.87, 7.56], [7.68, 4.44, 7.15], [4.41, 5.67, 4.63], [3.73, 8.73, 9.68], [1.73, 8.62, 0.96], [7.34, 10.45, 2.88], [9.05, 5.63, 2.61], [5.77, 9.92, 0.76], [1.91, 1.5, 2.08], [6.98, 8.22, 9.32], [6.27, 2.05, 0.61], [2.73, 9.59, 7.3], [8.6, 0.44, 10.36], [5.16, 7.2, 0.75], [9.37, 0.87, 4.63], [10.02, 10.27, 2.15], [5.76, 4.84, 9.35], [1.57, 7.61, 8.68], [3.04, 6.42, 1.45], [3.62, 8.4, 5.0], [3.08, 3.66, 0.51], [9.77, 5.62, 5.21]]}}, "density": {"method": "The volume that VASP's r²SCAN+rVV10 gave after the learned potential's quench.", "known_error": "It was 4% from the measured density (root mean square) in 45 oxide glasses and dense films.", "g_per_cm3": 4.44}, "thermal_conductivity": {"method": "Calculated by the harmonic theory of Allen and Feldman, in r²SCAN+rVV10 without spin, by our plane-wave PAW DFT code. That relaxed the cell's atoms again at its volume, to 0.003 eV/Å, and found its force constants by perturbation theory, at 500 eV and Γ. They were interpolated to 4×4×4 wavevectors, with the long-ranged forces of the Born charges. A mode's diffusivity sums its couplings to the others by the heat flux, and we gave that sum's delta function a Gaussian's standard deviation of 1.5 meV, which is four spacings of the lower half of the modes. The modes have Bose–Einstein statistics, and the structure is frozen at every temperature. Anharmonicity, the long free paths of sound waves, any electrons' heat and a film's interfaces are left out.", "known_error": "It usually reads low, and it failed its check on films. For about 55 bulk oxide glasses at room temperature, it gave a median 0.8 of the measured value, and 0.65 to 1.1 for eight in ten. About a quarter of those were measured as diffusivities, which we multiplied by our own heat capacities. For 19 oxide and nitride films the median was 0.8 too, but that range was 0.5 to 1.6, and it predicted the changes between one laboratory's films no better than assuming none. In–Zn and In–Ga–Zn oxides read 0.45 to 0.75, and no oxide of Hf or Zr could be checked. Other temperatures are nearly unchecked, and the cold values can be much lower still, as Si₃N₄'s was at 100 K.", "at_300_k_w_per_m_k": 1.06, "along_x_y_and_z_at_300_k_w_per_m_k": [1.07, 1.06, 1.05], "by_temperature_w_per_m_k": {"100 K": 0.405, "150 K": 0.639, "200 K": 0.821, "250 K": 0.958, "300 K": 1.06, "400 K": 1.19, "500 K": 1.27, "600 K": 1.31}}, "dielectric_response": {"method": "Perturbation theory in r²SCAN+rVV10 by our DFT code, on a shifted 2×2×2 mesh, with the ions' part from the harmonic modes at Γ. One soft mode can dominate that part in a cell.", "known_error": "These weren't themselves checked against measurements. In 356 oxide cells both constants were a median 2% above those of a method in VASP, whose static constant erred by about 25% against measured oxides. That one was 1.6 to 1.8 times too high for five of nine films with much La or Zr, and only 0.4 to 0.6 of the four highest measured constants, those of Nb₂O₅, SrTa₂O₆, LaLuO₃ and a bismuth borate.", "electronic_dielectric_constant": 3.83, "static_dielectric_constant": 11.1, "mean_born_charges_e": {"Al": 2.69, "Hf": 4.41, "N": -2.46, "O": -2.14}}, "run_times": ["r²SCAN+rVV10 relaxation, perturbation theory with a field and Allen–Feldman sums in our DFT code (99 atoms): 444 s on 16 vCPUs (Intel Xeon)."]}